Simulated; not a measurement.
{"formula": "Cs2PbAt2Cl2", "space_group": "I4/mmm", "property": "refractive index and optical absorption", "method": {"name": "r²SCAN with spin–orbit coupling, by independent particles, with the shift that would give HSE06's gap without the coupling, and without excitons, local fields or phonons", "program": "dft", "known_error": "In our tests it missed 15 measured gaps of compounds of Tl, Pb or Bi by 0.4 eV on average, mostly too low, and eight refractive indices were 4% too high."}, "notes": ["Each transition is smeared by 0.1 eV, which limits how well an onset is placed.", "In our tests on five halides of Tl or Pb, HSE06's gap with the coupling was 0.4 to 1.0 eV narrower than the measured one.", "The remaining notes are on the crystal's structure and ground state.", "Nearly all the compounds of At from which the hull is built are copies of like elements' compounds, so a missing competing phase is likelier than usual.", "Spin–orbit coupling, left out unless a result names it, is strong in At. In our r²SCAN tests it raised four astatides' formation energies by 0.2 eV per At atom, lowered KAtF₄'s by as much, and narrowed the astatides' gaps by up to 0.9 eV.", "Without spin–orbit coupling, the gap in r²SCAN+rVV10 of a halide of Tl or Pb is typically about 10% too narrow.", "With spin–orbit coupling a gap in r²SCAN+rVV10 is usually too narrow, so it needn't be nearer the real one than the gap without."], "caution": "Some of these results are doubtful; see the notes after them.", "values": {"refractive_index_at_long_wavelengths": 2.09, "electronic_permittivity": 4.35, "refractive_index_at_589_nm": 2.29, "refractive_index_at_589_nm_by_polarisation": {"across c": 2.07, "along c": 2.69}, "birefringence_at_long_wavelengths": 0.316, "birefringence_at_589_nm": 0.624, "abbe_number": null, "onset_of_direct_absorption_at_1_per_μm_eV": 1.87, "onset_above_band_gap_eV": 0.0, "onset_of_direct_absorption_at_10_per_μm_eV": 2.83, "direct_absorption_at_589_nm_per_μm": 3.0, "efficiency_of_an_ideal_solar_cell_0.5_μm_thick_by_direct_absorption_percent": 24.4}, "structure": {"cell": {"a": 5.665, "c": 19.136}, "sites": [["Cs", "4e", 0, 0, 0.3747], ["Pb", "2a", 0, 0, 0], ["At", "4e", 0, 0, 0.171], ["Cl", "4c", 0, 0.5, 0]], "relaxed_in": "r²SCAN+rVV10", "starting_structure": "a guess, made by putting other elements into another crystal's structure, with its cell estimated from like compounds, by learned potentials and a fit to DFT's volumes"}, "ground_state": {"method": "r²SCAN+rVV10", "program": "dft", "energy_above_hull_meV_per_atom": 0, "magnetic_order": "none"}, "notes_on_the_results": {"notes": ["Every transition is moved up by 0.32 eV, which without the coupling would make the least direct gap 2.97 eV, as in HSE06. The coupling narrows r²SCAN's least direct gap by 1.10 eV, to 1.55 eV, which the shift makes 1.87 eV. It narrows r²SCAN's band gap by 1.10 eV, and the same change turns the 2.97 eV in HSE06 into 1.87 eV.", "All polarisations reach 1 per μm together, at 1.87 eV.", "Up to 9 eV, the mean ε₂, smoothed by 0.1 eV, has peaks of 3.7 at 3.6 eV, 3.0 at 4.7 eV and 4.1 at 6.2 eV.", "Light of 589 nm lies above the direct gap, so the index there is the real part of a complex one, which we haven't tested and which can change fast with the wavelength. The mean index rises by 0.0523 from 656 to 486 nm, for an Abbe number of 24.7, which doesn't count, since the crystal absorbs at or near those wavelengths.", "Sunlight (AM1.5G) offers 17.7 mA/cm² above the band gap of 1.87 eV, of which a film 500 nm thick on a mirror, with no reflection at its front, absorbs 16.9. With only the radiative loss of a perfect absorber with that gap, a film's efficiency would be 24.4%.", "Without the coupling, by the same functional and shift, absorption would reach 1 per μm at 2.97 eV, which is at its band gap of 2.97 eV; the spread between polarisations would be 0.51 eV; the index at 589 nm would be 2.11; the Abbe number would be 11.0; a film's efficiency would be 4.7%."]}, "run_times": {"this_property": ["r²SCAN single point, 2 runs (7 atoms): 11 s (32 k-points) and 19 s (147 k-points) on 4 vCPUs (Intel Xeon).", "r²SCAN single point with band energies, 2 runs (7 atoms, 32 k-points): 15 s (bands at 14 k-points) and 22 s (bands at 41 k-points) on 4 vCPUs (Intel Xeon).", "HSE06 single point with band energies (7 atoms, 32 k-points, bands at 2 k-points): 26 s on 16 vCPUs (Intel Xeon).", "r²SCAN+SOC single point with band energies (7 atoms, 32 k-points, with a search for the band edges over many further k-points): 1.9 min on 16 vCPUs (Intel Xeon).", "r²SCAN+SOC single point with independent-particle optics (7 atoms, 64 k-points, 4,096-point k-mesh for the optics, 102 empty bands): 49 min on 16 vCPUs (Intel Xeon).", "r²SCAN single point with independent-particle optics (7 atoms, 64 k-points, 4,096-point k-mesh for the optics, 51 empty bands): 2.9 min on 16 vCPUs (Intel Xeon).", "r²SCAN single point with independent-particle optics (7 atoms, 75 k-points, 51 empty bands, k·p interpolation between the k-points): 2.6 min on 4 vCPUs (Intel Xeon).", "Together these used 15 vCPU-hours."]}}